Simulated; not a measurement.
{"formula": "Mg2TaVO6", "space_group": "P2_1/m", "property": "refractive index and optical absorption", "method": {"name": "r²SCAN+U by independent particles, moved to HSE06's gap, without excitons, local fields, phonons or spin–orbit coupling", "program": "dft", "known_error": "We have no test on magnets, and in our tests on 54 other crystals with direct gaps over 1.2 eV, it missed the refractive index measured below the gap by 3% on average."}, "notes": ["In a magnet one shift for all transitions is crude, and those within an ion's own shell, which colour many such crystals, are missing.", "The onsets share the error of HSE06's gap. In our tests on seven magnetic oxides of Ti or V, HSE06's gap was 0.9 to 2.2 eV wider than the measured one.", "The remaining notes are on the crystal's structure and ground state.", "In our tests on oxides, the gap in r²SCAN with a U missed measured ones by 0.5 eV on average, and was about as often too wide as too narrow.", "r²SCAN+U can choose the wrong magnetic order, or give one to a crystal that really has none."], "values": {"refractive_index_at_long_wavelengths": 2.06, "electronic_permittivity": 4.26, "refractive_index_at_589_nm": 2.12, "refractive_index_at_589_nm_by_polarisation": {"along b": 2.09, "at 24° from a": 2.1, "at 25° from c": 2.17}, "birefringence_at_long_wavelengths": 0.065, "birefringence_at_589_nm": 0.082, "abbe_number": 23, "onset_of_direct_absorption_at_1_per_μm_eV": 3.06, "onset_above_band_gap_eV": 0.18, "onset_of_direct_absorption_at_10_per_μm_eV": 4.14, "direct_absorption_at_589_nm_per_μm": 0, "efficiency_of_an_ideal_solar_cell_0.5_μm_thick_by_direct_absorption_percent": 2.5}, "structure": {"cell": {"a": 5.149, "b": 7.513, "c": 5.349, "beta": 90.84}, "sites": [["Mg", "2e", 0.0046, 0.25, 0.5387], ["Mg", "2e", 0.5189, 0.25, 0.0695], ["Ta", "2a", 0, 0, 0], ["V", "2d", 0.5, 0, 0.5], ["O", "2e", 0.1347, 0.25, 0.9387], ["O", "2e", 0.3778, 0.25, 0.4333], ["O", "4f", 0.1698, 0.5688, 0.6909], ["O", "4f", 0.3188, 0.5684, 0.1815]], "relaxed_in": "r²SCAN+U (U = 1 eV on V)", "starting_structure": "a calculated one from the Alexandria database"}, "ground_state": {"method": "r²SCAN+U", "program": "dft", "energy_above_hull_meV_per_atom": 91, "magnetic_order": "antiferromagnetic"}, "notes_on_the_results": {"notes": ["Every transition is moved up by 1.43 eV, which makes the least direct gap 2.92 eV, as in HSE06. The band gap in HSE06 is 2.88 eV, and without phonons nothing is absorbed between the two.", "The transition across r²SCAN+U's least direct gap is forbidden or nearly so: its Kane energy 2|p|²/m is under 0.01 eV. No transition at that point up to 3.0 eV higher has a mean Kane energy of 1 eV.", "Some polarisation reaches 1 per μm at 3.03 eV, and at 3.15 eV all of them do, a spread of 0.12 eV.", "Up to 10 eV, the mean ε₂, smoothed, has peaks of 0.30 at 3.2 eV, 1.5 at 4.4 eV, 1.8 at 5.5 eV and 5.6 at 7.0 eV.", "Sunlight (AM1.5G) offers 2.5 mA/cm² above the band gap of 2.88 eV, of which a film 500 nm thick on a mirror, with no reflection at its front, absorbs 1.0. With only the radiative loss of a perfect absorber with that gap, a film's efficiency would be 2.5%."]}, "run_times": {"this_property": ["HSE06 single point with band energies (40 atoms, 16 k-points, bands at 5 k-points, spin-polarised): 12 min on 16 vCPUs (AMD EPYC).", "r²SCAN+U single point with independent-particle optics, 2 runs (40 atoms, 96 k-points, spin-polarised): 50 s (1 k-point for the optics, 89 empty bands) and 30 min (139 empty bands) on 16 vCPUs (AMD EPYC).", "Together these used 11 vCPU-hours."]}}